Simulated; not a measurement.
{"formula": "Ti5GaSb2", "space_group": "I4/mcm", "property": "phonon spectrum", "method": {"name": "harmonic phonons by finite displacements in r²SCAN", "program": "The DFT code for the forces and phonopy 4.13 for the interpolation, with our own scripts for the force constants and sums", "known_error": "In our tests on crystals that r²SCAN makes metals without moments, the entropy at 298 K was typically 2% from the measured one and at worst 13% too low (13 crystals), the highest optical frequency at Γ, without any longitudinal shift, typically 4% and at worst 14% (14), and the zone's boundary wasn't tested."}, "notes": ["The force constants are from frozen waves at 8 distinct wavevectors, on a superlattice that is at least 20 Å across.", "The electrons are smeared by 0.15 eV, which weakens any anomaly that comes from the Fermi surface.", "The sums over the modes are given whether or not the crystal survives to each temperature, and leave out anharmonicity, thermal expansion and the electrons' part.", "The k-points can move a metal's low modes far: in our tests a denser mesh raised one by half in one metal, and made a large imaginary one real in another.", "An instability that the Fermi surface causes between the calculated wavevectors could be missed, as could a weak one to a uniform strain.", "The Debye temperature is that of a Debye spectrum with the same mean frequency, and can lie far from the usual one, which rests on the sound waves.", "The dispersion's lines are in the reciprocal axes of the conventional cell, and run from Γ up to the wave that doubles the primitive cell. A point with * is interpolated, which is least sure for the lowest branches, and can make a real mode imaginary.", "Wavevectors q are in the reciprocal axes of the conventional cell. After ≡ comes the shortest equivalent one.", "The values leave out spin–orbit coupling."], "structure": {"cell": {"a": 10.426, "c": 5.185}, "sites": [["Ti", "4b", 0, 0.5, 0.25], ["Ti", "16k", 0.0746, 0.2165, 0], ["Ga", "4a", 0, 0, 0.25], ["Sb", "8h", 0.1638, 0.6638, 0]], "relaxed_in": "r²SCAN", "starting_structure": "a calculated one from the Materials Cloud three-dimensional crystals database, as copied in the data set Massive Atomic Diversity"}, "values": {"has_imaginary_modes": false, "highest_frequency_cm-1": 341, "optical_frequencies_at_gamma_cm-1": [90, 90, 91, 100, 100, 106, 125, 145, 145, 149, 154, 158, 158, 158, 167, 170, 170, 173, 188, 199, 201, 203, 205, 207, 209, 215, 215, 232, 232, 237, 237, 253, 255, 255, 257, 257, 259, 259, 266, 277, 280, 280, 283, 293, 339], "frequencies_at_zone_boundary_cm-1": {"q = (1/2, 1/2, 0)": [58, 63, 70, 72, 88, 94, 104, 106, 111, 119, 123, 130, 141, 145, 149, 157, 160, 170, 172, 180, 181, 189, 202, 202, 207, 208, 210, 211, 215, 219, 228, 232, 243, 244, 246, 250, 254, 257, 260, 260, 265, 266, 267, 276, 277, 283, 292, 340], "q = (0, 0, 1) ≡ (1, 0, 0)": [70, 74, 78, 78, 84, 84, 92, 93, 93, 110, 126, 148, 148, 148, 151, 151, 169, 179, 182, 182, 186, 188, 202, 206, 207, 212, 213, 214, 214, 218, 229, 229, 238, 240, 240, 247, 247, 252, 252, 255, 255, 267, 276, 276, 278, 293, 293, 340], "q = (1/2, 0, 1/2)": [88, 88, 92, 92, 100, 100, 108, 108, 123, 123, 126, 126, 127, 127, 153, 153, 165, 165, 188, 188, 189, 189, 201, 201, 205, 205, 217, 217, 238, 238, 243, 243, 244, 244, 248, 248, 250, 250, 252, 252, 256, 256, 271, 271, 278, 278, 284, 284]}, "dispersion_cm-1": {"(ζ, 0, 0)": {"ζ = 0": [0, 0, 0, 90, 90, 91, 100, 100, 106, 125, 145, 145, 149, 154, 158, 158, 158, 167, 170, 170, 173, 188, 199, 201, 203, 205, 207, 209, 215, 215, 232, 232, 237, 237, 253, 255, 255, 257, 257, 259, 259, 266, 277, 280, 280, 283, 293, 339], "ζ = 1/2*": [46, 53, 83, 84, 84, 94, 96, 102, 107, 111, 116, 128, 137, 152, 156, 167, 172, 173, 176, 177, 180, 189, 201, 205, 208, 208, 209, 211, 213, 218, 231, 231, 238, 243, 244, 249, 249, 251, 255, 256, 267, 269, 274, 277, 282, 284, 290, 341], "ζ = 1": [70, 74, 78, 78, 84, 84, 92, 93, 93, 110, 126, 148, 148, 148, 151, 151, 169, 179, 182, 182, 186, 188, 202, 206, 207, 212, 213, 214, 214, 218, 229, 229, 238, 240, 240, 247, 247, 252, 252, 255, 255, 267, 276, 276, 278, 293, 293, 340]}, "(ζ, ζ, 0)": {"ζ = 0": [0, 0, 0, 90, 90, 91, 100, 100, 106, 125, 145, 145, 149, 154, 158, 158, 158, 167, 170, 170, 173, 188, 199, 201, 203, 205, 207, 209, 215, 215, 232, 232, 237, 237, 253, 255, 255, 257, 257, 259, 259, 266, 277, 280, 280, 283, 293, 339], "ζ = 1/4*": [34, 37, 68, 84, 84, 89, 98, 106, 112, 118, 123, 134, 150, 152, 156, 160, 166, 167, 171, 176, 176, 189, 202, 204, 204, 205, 209, 210, 214, 217, 231, 233, 241, 242, 247, 247, 255, 256, 257, 258, 263, 269, 274, 277, 278, 287, 289, 340], "ζ = 1/2": [58, 63, 70, 72, 88, 94, 104, 106, 111, 119, 123, 130, 141, 145, 149, 157, 160, 170, 172, 180, 181, 189, 202, 202, 207, 208, 210, 211, 215, 219, 228, 232, 243, 244, 246, 250, 254, 257, 260, 260, 265, 266, 267, 276, 277, 283, 292, 340]}, "(0, 0, ζ)": {"ζ = 0": [0, 0, 0, 90, 90, 91, 100, 100, 106, 125, 145, 145, 149, 154, 158, 158, 158, 167, 170, 170, 173, 188, 199, 201, 203, 205, 207, 209, 215, 215, 232, 232, 237, 237, 253, 255, 255, 257, 257, 259, 259, 266, 277, 280, 280, 283, 293, 339], "ζ = 1/2*": [76, 76, 84, 90, 90, 110, 111, 121, 123, 123, 129, 129, 141, 141, 141, 152, 164, 167, 180, 188, 191, 191, 194, 199, 209, 209, 217, 217, 240, 240, 244, 244, 245, 246, 246, 248, 248, 251, 251, 254, 258, 258, 258, 265, 280, 280, 287, 287], "ζ = 1": [70, 74, 78, 78, 84, 84, 92, 93, 93, 110, 126, 148, 148, 148, 151, 151, 169, 179, 182, 182, 186, 188, 202, 206, 207, 212, 213, 214, 214, 218, 229, 229, 238, 240, 240, 247, 247, 252, 252, 255, 255, 267, 276, 276, 278, 293, 293, 340]}}, "density_of_states": {"bin_width_cm-1": 20, "percent_of_modes": [0, 0, 1, 3, 8, 8, 7, 7, 5, 9, 12, 6, 18, 9, 5, 1, 1, 0]}, "mean_frequency_cm-1": 192, "mean_frequency_by_element_cm-1": {"Ti": 213, "Ga": 185, "Sb": 144}, "debye_temperature_of_the_mean_frequency_K": 369, "widest_gap_cm-1": 0, "zero_point_energy_meV_per_atom": 35.8, "vibrational_free_energy_meV_per_atom": {"50 K": 35, "100 K": 33, "200 K": 17, "298 K": -9, "600 K": -130, "1000 K": -351}, "vibrational_entropy_J_per_K_mol_atoms": {"50 K": 2.1, "100 K": 8.4, "200 K": 20.8, "298 K": 29.7, "600 K": 46.4, "1000 K": 59.0}, "isochoric_heat_capacity_J_per_K_mol_atoms": {"50 K": 5.0, "100 K": 13.8, "200 K": 21.1, "298 K": 23.1, "600 K": 24.5, "1000 K": 24.8}, "isochoric_specific_heat_at_298_K_J_per_g_K": 0.334, "mean_on_site_force_constant_N_per_m": {"Ti": 137, "Ga": 155, "Sb": 180}, "rms_displacement_along_one_axis_at_298_K_Å": {"Ti": 0.074, "Ga": 0.072, "Sb": 0.072}, "rms_displacement_along_one_axis_at_0_K_Å": {"Ti": 0.043, "Ga": 0.039, "Sb": 0.034}, "rms_displacement_by_axis_at_298_K_Å": {"Ti": {"c": 0.077, "perpendicular to c": 0.073}, "Ga": {"c": 0.065, "perpendicular to c": 0.075}, "Sb": {"c": 0.082, "perpendicular to c": 0.066}}}, "ground_state": {"method": "r²SCAN", "program": "dft", "energy_above_hull_meV_per_atom": 0, "magnetic_order": "none"}, "notes_on_the_results": {"notes": ["The zone's boundary is listed only where a wave doubles the cell. The softest mode there has 50% of its kinetic energy on Sb, 35% on Ti and 15% on Ga, and moves the atoms mostly along c. Sb moves furthest.", "The spectrum has no gap wider than 6 cm⁻¹."]}, "run_times": {"this_property": ["r²SCAN single point, 65 runs: from 14 s (16 atoms, 384 k-points) to 12 min (96 atoms, 64 k-points) on 16 vCPUs, summing to 5.8 h.", "phonopy, phonon spectrum and thermal properties from given force constants (16 atoms): 3 s on 4 vCPUs (Intel Xeon).", "phonopy, phonon density of states from given force constants (16 atoms): 2 s on 4 vCPUs (Intel Xeon).", "phonopy, phonon dispersion from given force constants (16 atoms): 1 s on 4 vCPUs (Intel Xeon).", "Together these used 93 vCPU-hours."]}}